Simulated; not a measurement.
{"formula": "ZrNi4Sn", "space_group": "F-43m", "property": "surface energy and work function", "of": {"face": "(1 1 0)", "termination": "half a plane of Ni, with ZrNi2Sn at 1.21 Å beneath it as cut"}, "method": {"name": "r²SCAN on a slab", "program": "dft", "known_error": "In our r²SCAN tests on four faces of Fe and Ni, work functions were 0.25 to 1.0 eV too low, and Fe's mean surface energy matched measurement; other magnets' are untested."}, "notes": ["The slab was started in the crystal's magnetic order, and no other was tried at the face.", "The surface stress is rough: in our test on one face of a metal, it went from 0.8 to 1.9 N/m with the mesh and the thickness.", "The cut leaves half of one plane on each side, and a face that ends in a whole plane can have very different values.", "The cut breaks 24.0 Ni–Sn (2.85 Å), 18.0 Ni–Ni (2.43 Å), 18.0 Zr–Ni (2.85 Å) and 6.0 Zr–Sn (2.97 Å) bonds per nm², for the two new faces together.", "The slab is bare and stoichiometric. A learned potential (PET-OMat) chose its cut and starting positions, from which r²SCAN relaxed it. A reconstruction may have been missed, and no other thickness was tried.", "The values leave out spin–orbit coupling."], "caution": "The crystal's structure or ground state is in some doubt; see the notes after the results.", "values": {"surface_energy_J_per_m2": 1.79, "work_function_eV": 4.28, "tensile_surface_stress_averaged_over_directions_N_per_m": 2.2, "outer_atoms_move_out_from_slab_middle_A": {"Ni": -0.28}}, "structure": {"cell": {"a": 6.87}, "sites": [["Zr", "4a", 0, 0, 0], ["Ni", "16e", 0.6252, 0.6252, 0.6252], ["Sn", "4c", 0.25, 0.25, 0.25]], "relaxed_in": "r²SCAN", "starting_structure": "a calculated one from the Materials Project", "slab": {"atoms": 30, "thickness_A": 12.1, "surface_cell": {"a": 4.86, "b": 6.87, "gamma": 90.0}}}, "ground_state": {"method": "r²SCAN", "program": "dft", "energy_above_hull_meV_per_atom": 29, "magnetic_order": "ferromagnetic"}, "notes_on_the_results": {"notes": ["Another cut of this face gives 1.88 J/m², as the mean of its two sides.", "The remaining notes are on the crystal's structure and ground state.", "DFT often gives a metal weak moments that the real one lacks, so this one's may not be real."]}, "run_times": {"this_property": ["The learned potential PET-OMat, first guess at the structure, which DFT may not use (6 atoms): 10 s on 4 vCPUs (Intel Xeon).", "The learned potential PET-OMat, screening and relaxations of candidate slabs, 3 runs (at most 96 atoms): from 39 s (1 face) to 2.2 min (7 faces) on 16 vCPUs (AMD EPYC), summing to 3.5 min.", "r²SCAN relaxation in a fixed cell, 4 runs (spin-polarised, cell with vacuum): from 26 s (18 atoms, 64 k-points, 4 steps) to 2.3 min (30 atoms, 48 k-points, 5 steps) on 16 vCPUs (AMD EPYC), summing to 6.8 min.", "r²SCAN single point, 5 runs (spin-polarised): from 37 s (18 atoms, 144 k-points, cell with vacuum) to 2.7 min (30 atoms, 96 k-points, cell with vacuum) on 16 vCPUs (AMD EPYC), summing to 9.1 min.", "r²SCAN single point, 2 runs (6 atoms, spin-polarised): 3.3 min (2,448 k-points) and 5.7 min (2,592 k-points) on 4 vCPUs (AMD EPYC).", "Together these used 5.8 vCPU-hours.", "These runs were for 4 cuts of its faces together."]}}